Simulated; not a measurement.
{"formula": "MgGaTiO4", "space_group": "P4_122", "property": "relaxed structure and formation energy", "method": {"name": "r²SCAN+U (U = 1.4 eV on Ti)", "program": "dft", "known_error": "On oxides and halides with a U in our tests, it missed measured formation enthalpies by 0.03 eV per atom and volumes by 1% on average. Its competing phases and elements may have used any of our builds. Put on one zero, their energies agreed within 0.13 meV per atom in nine of ten, but about one magnetic run in fifty ended in another state."}, "notes": ["A learned potential took the relaxation's first steps, and DFT finished it. No distortion of lower symmetry was looked for, except any that an order of spins or orbitals brings, so the crystal may be unstable against one.", "The hull is built from a list of measured and predicted phases of these elements, in the same method. Most of those were relaxed by a learned potential and then loosely by DFT, which in a few left the potential's cell as it was.", "The energies of the metals with a U, and of O₂, F₂ and Cl₂, each have a shift that is fitted to measured formation enthalpies.", "A label such as O1 counts that element's sites, in the structure's order.", "The formation energy is relative to hcp Mg, α-Ga, Ti's fitted energy and O₂'s fitted energy.", "Our list of phases has no other structure of this formula, so none was compared.", "In our tests on six oxides and oxyhalides of Ti or V with one d electron, the gap in r²SCAN with a U was 0.1 to 0.7 eV too narrow in three, but about 0.8 too wide in the three whose measured gaps are only 0.1 to 0.2 eV.", "r²SCAN+U can choose the wrong magnetic order, or give one to a crystal that really has none.", "A U can give moments to a compound with one d electron that really has none, as it does the metal SrVO₃, and VO₂, whose ions really pair."], "caution": "Some of these results are doubtful; see the notes after them.", "values": {"formation_energy_eV_per_atom": -2.818, "energy_above_hull_meV_per_atom": 30, "band_gap_eV": 1.58, "gap_is_direct": false, "least_direct_gap_eV": 1.62, "density_g_per_cm3": 4.62, "volume_Å3_per_atom": 10.57, "magnetic_order": "antiferromagnetic", "kind_of_order_is_decided_in_this_method": true, "net_moment_μB_per_formula_unit": 0.0, "dimensions_of_bonding": 3, "is_polar": false, "nearest_neighbours_Å": {"Ga–O": 1.87, "Ti–O": 2.02, "Mg–O": 2.06}, "neighbours": {"Mg": "6 O (2 at 2.06, 2 at 2.08 and 2 at 2.11 Å) [MgO₆ octahedron, angles 87 to 94°]", "Ga": "4 O (2 at 1.87 and 2 at 1.88 Å) [GaO₄ tetrahedron]", "Ti": "6 O (2 at 2.02 and 4 at 2.07 Å) [TiO₆ octahedron]", "O1": "1 Ga at 1.87 Å, 1 Ti at 2.02 Å and 2 Mg at 2.06 and 2.08 Å", "O2": "1 Ga at 1.88 Å, 2 Ti at 2.07 Å and 1 Mg at 2.11 Å"}, "shortest_distances_of_other_pairs_Å": {"Mg–Mg": 2.94, "Mg–Ti": 2.97, "Ti–Ti": 3.0, "Mg–Ga": 3.44, "Ga–Ti": 3.45, "Ga–Ga": 3.61}, "lowest_mixture_of_other_formulas": [{"formula": "MgTiO3", "space_group": "R-3", "share_of_atoms": 0.714, "formation_energy_eV_per_atom": -3.251, "structure_is_from": "the Materials Project"}, {"formula": "GaO", "space_group": "Pbca", "share_of_atoms": 0.286, "formation_energy_eV_per_atom": -1.843, "structure_is_from": "our own calculations"}], "energy_above_that_mixture_meV_per_atom": 30}, "structure": {"cell": {"a": 5.931, "c": 8.414}, "sites": [["Mg", "4a", 0, 0.2449, 0], ["Ga", "4c", 0.2478, 0.2478, 0.375], ["Ti", "4b", 0.5, 0.2456, 0], ["O", "8d", 0.0091, 0.2544, 0.7528], ["O", "8d", 0.2543, 0.4941, 0.9954]], "relaxed_in": "r²SCAN+U (U = 1.4 eV on Ti)", "before_relaxation": {"source": "a calculated one from the Open Quantum Materials Database", "space_group": "P4_122", "cell": {"a": 5.904, "c": 8.327}, "sites": [["Mg", "4a", 0, 0.2532, 0], ["Ga", "4c", 0.2375, 0.2375, 0.375], ["Ti", "4b", 0.5, 0.2631, 0], ["O", "8d", 0.0209, 0.2544, 0.7534], ["O", "8d", 0.2501, 0.4997, 0.9984]]}}, "notes_on_the_results": {"notes": ["Through its 6 O, Mg shares edges with 2 Mg and 4 Ti, and corners with 6 Ga. Through its 4 O, Ga shares corners with 6 Mg and 6 Ti. Through its 6 O, Ti shares edges with 4 Mg and 2 Ti, and corners with 6 Ga.", "Occupations of the d shells' natural orbitals, out of 1 for each spin, with U = 1.4 eV on Ti: Ti, majority 0.96, 0.23, 0.22, 0.11 × 2 and minority 0.22, 0.21, 0.10 × 2, 0.08.", "The electrons with a U may settle in several states, and this is the lowest that a search found in this cell.", "The band gap is indirect, from a point near k = (0.48, 0.2, 0) to Γ. The least direct gap lies at Γ. Here k is in the reciprocal axes of the conventional cell."]}, "run_times": {"relaxation_and_ground_state": ["The learned potential PET-MAD, first guess at the structure, which DFT may not use (28 atoms): 9 s on 4 vCPUs (AMD EPYC).", "r²SCAN+U single point, 5 runs (28 atoms): from 19 s (64 k-points, light settings) to 39 s (64 k-points, spin-polarised, light settings) on 4 vCPUs (AMD EPYC), summing to 2.5 min.", "r²SCAN+U single point, 9 runs (spin-polarised): from 17 s (28 atoms, 64 k-points, light settings) to 40 s (28 atoms, 256 k-points) on 16 vCPUs (AMD EPYC), summing to 3.6 min.", "r²SCAN+U relaxation, 3 runs (spin-polarised): from 27 s (28 atoms, 36 k-points, 5 steps) to 49 s (56 atoms, 3×3×3 k-mesh, 8 steps) on 16 vCPUs (AMD EPYC), summing to 1.9 min.", "r²SCAN+U search for the lowest filling of the orbitals (28 atoms, 8 k-points, spin-polarised, light settings): 2.5 min on 4 vCPUs (AMD EPYC).", "r²SCAN+U single point with band energies, 3 runs (28 atoms, 150 k-points, spin-polarised): from 44 s (bands at 43 k-points) to 57 s (bands at 106 k-points) on 16 vCPUs (AMD EPYC), summing to 2.4 min.", "Together these used 2.5 vCPU-hours."]}}